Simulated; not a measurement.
{"formula": "EuB2O4", "space_group": "Pbcn", "property": "Bader charges", "method": {"name": "r²SCAN, with Bader's analysis of the density", "program": "our DFT code", "known_error": "In our tests on over 100 crystals, our DFT code's and VASP's mean charges of an element differed by 0.01 e in the median, and by about 0.3 e at most, in perchlorates, where our DFT code's match a calculation with all the electrons."}, "notes": ["Sites are numbered by element in the order of the structure's list, and are given only where an element's atoms differ by 0.05 e or more.", "A Bader charge is not an oxidation state: in a salt it's usually smaller, and in an alloy it also counts how the atoms share the space.", "Our own script averages the atoms' charges, and gives any maximum of the density on a bond between two like atoms of a non-metal or metalloid to those atoms.", "The remaining notes are on the crystal's structure and ground state.", "r²SCAN can make the volume of a compound of divalent Eu 5% too small.", "r²SCAN puts europium's filled 4f states too high, so the real gap may be much wider than r²SCAN's.", "r²SCAN can choose the wrong magnetic order, or give one to a crystal that really has none."], "caution": "The crystal's structure or ground state is in some doubt; see the notes after the results.", "values": {"mean_charges_e": {"Eu": 1.66, "B": 2.42, "O": -1.62}, "charges_of_unlike_sites_e": {"O1": -1.59, "O2": -1.66}, "mean_basin_volumes_Å3": {"Eu": 18.4, "B": 1.6, "O": 15.9}}, "structure": {"cell": {"a": 12.044, "b": 4.34, "c": 6.533}, "sites": [["Eu", "4c", 0, 0.2373, 0.25], ["B", "8d", 0.1944, 0.3281, 0.6271], ["O", "8d", 0.0911, 0.2329, 0.5949], ["O", "8d", 0.2111, 0.3525, 0.1479]], "relaxed_in": "r²SCAN", "starting_structure": "a measured one from the Crystallography Open Database"}, "ground_state": {"method": "r²SCAN", "program": "our DFT code", "energy_above_hull_meV_per_atom": 11, "magnetic_order": "ferromagnetic", "kind_of_order_is_decided_in_this_method": false}, "notes_on_the_results": {"notes": ["The remaining notes are on the crystal's structure and ground state.", "Going by its formulas, the lowest mixture of competing phases holds more trivalent Eu than the crystal does. r²SCAN binds that ion too weakly, and so puts the crystal too low against that mixture.", "The magnetic order is undecided, since the lowest states are too close to rank with confidence.", "The gap depends on the order: in r²SCAN and on the same k-points, another state, with opposed spins and no net moment, has a gap that is 0.09 eV wider."]}, "run_times": {"this_property": ["Our DFT code, r²SCAN single point with Bader charges (28 atoms, 120 k-points, spin-polarised): 46 s on 16 vCPUs (AMD EPYC)."]}}